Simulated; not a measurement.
{"formula": "Y2AgHg", "space_group": "Fm-3m", "property": "plasma frequency and Fermi velocity", "method": {"name": "r²SCAN", "program": "The DFT code and BoltzTraP2 26.3.1", "known_error": "In our tests on 28 metals, its plasma frequencies missed the measured ones by 13% in the median and were mostly too high, most of all in the magnets Fe and FeSn, at 1.7 and 2.6 times the measured."}, "notes": ["BoltzTraP2 interpolated the bands from 84 irreducible k-points. The sums over the Fermi surface are at 300 K, without spin–orbit coupling. The plasma frequency is Drude's, unscreened. All electrons are taken to have one mean free path λ, which isn't calculated. Correlations that make electrons heavier are left out."], "values": {"plasma_frequency_eV": 4.38, "rms_fermi_velocity_1e5_m_per_s": 4.87, "resistivity_times_mean_free_path_1e-16_ohm_m2": 13.7}, "structure": {"cell": {"a": 7.329}, "sites": [["Y", "8c", 0.25, 0.25, 0.25], ["Ag", "4a", 0, 0, 0], ["Hg", "4b", 0.5, 0.5, 0.5]], "relaxed_in": "r²SCAN", "starting_structure": "a calculated one from the Materials Project"}, "ground_state": {"method": "r²SCAN", "program": "dft", "energy_above_hull_meV_per_atom": 0, "magnetic_order": "none"}, "notes_on_the_results": {"notes": ["On their own k-mesh, these sums have 0.76 states per eV and atom at the Fermi level."]}, "run_times": {"this_property": ["r²SCAN single point with band energies, 3 runs (4 atoms, 432 k-points): from 6 s (bands at 84 k-points) to 11 s (bands at 320 k-points) on 4 vCPUs (Intel Xeon), summing to 27 s.", "BoltzTraP2, band interpolation and Boltzmann transport, 2 runs (4 atoms, 4 bands): 12 s (84 irreducible k-points) and 13 s (35 irreducible k-points) on 4 vCPUs (AMD EPYC).", "Together these used 3.5 vCPU-minutes."]}}